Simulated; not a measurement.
{"formula": "Y2MnNiAl4", "space_group": "Amm2", "property": "plasma frequency and Fermi velocity", "method": {"name": "r²SCAN", "program": "The DFT code and BoltzTraP2 26.3.1", "known_error": "In our tests on 28 metals, its plasma frequencies missed the measured ones by 13% in the median and were mostly too high, most of all in the magnets Fe and FeSn, at 1.7 and 2.6 times the measured."}, "notes": ["BoltzTraP2 interpolated the bands from 949 irreducible k-points. The sums over the Fermi surface are at 300 K, without spin–orbit coupling. The plasma frequency is Drude's, unscreened. All electrons are taken to have one mean free path λ, which isn't calculated. Correlations that make electrons heavier are left out.", "These are the figures of the magnetic order that is given, and can change much with that order.", "The remaining notes are on the crystal's structure and ground state.", "r²SCAN can give a metal moments that are too large, or that the real one lacks, and can choose the wrong order."], "caution": "The crystal's structure or ground state is in some doubt; see the notes after the results.", "values": {"plasma_frequency_eV": 2.64, "rms_fermi_velocity_1e5_m_per_s": 3.98, "resistivity_times_mean_free_path_1e-16_ohm_m2": 31.2, "lowest_plasma_frequency_eV": 1.62, "highest_plasma_frequency_eV": 3.03, "resistivity_times_mean_free_path_along_best_axis_1e-16_ohm_m2": 24.3, "resistivity_times_mean_free_path_along_worst_axis_1e-16_ohm_m2": 62.7}, "structure": {"cell": {"a": 6.837, "b": 4.19, "c": 10.313}, "sites": [["Y", "2a", 0, 0, 0], ["Y", "2b", 0.5, 0, 0.1344], ["Mn", "2a", 0, 0, 0.2779], ["Ni", "2b", 0.5, 0, 0.8574], ["Al", "4c", 0.2042, 0, 0.7173], ["Al", "4c", 0.3121, 0, 0.4178]], "relaxed_in": "r²SCAN", "starting_structure": "a calculated one from the Open Quantum Materials Database"}, "ground_state": {"method": "r²SCAN", "program": "dft", "energy_above_hull_meV_per_atom": 69, "magnetic_order": "antiferromagnetic"}, "notes_on_the_results": {"notes": ["The plasma frequency is 3.03 eV along b, 3.01 along c and 1.62 along a, with a root mean square of 2.64. On their own k-mesh, these sums have 0.31 states per eV and atom at the Fermi level.", "The resistivity times λ is 24.3 × 10⁻¹⁶ Ω m² along b, 25.7 along c and 62.7 along a, with a harmonic mean of 31.2.", "The remaining notes are on the crystal's structure and ground state.", "Against the structure on which the magnetic orders were first compared, the lowest one's relaxation strains the crystal by up to 1.3% and shifts atoms by up to 0.05 Å."]}, "run_times": {"this_property": ["r²SCAN single point with band energies, 8 runs (16 atoms, 288 k-points, spin-polarised): from 74 s (bands at 60 k-points) to 2.8 min (bands at 474 k-points) on 16 vCPUs (Intel Xeon), summing to 17 min.", "BoltzTraP2, band interpolation and Boltzmann transport, 4 runs (16 atoms): from 4 s (16 bands, 60 irreducible k-points) to 8 s (18 bands, 949 irreducible k-points) on 4 vCPUs (Intel Xeon), summing to 23 s.", "Together these used 4.5 vCPU-hours."]}}